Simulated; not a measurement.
{"formula": "KNiF3", "space_group": "Pm-3m", "property": "relaxed structure and ground state", "method": {"name": "AM05", "program": "VASP 6.6.1", "in_general": "The crystal is relaxed with density functional theory in VASP, a plane-wave PAW code, using AM05, a GGA functional, with spin. DFT starts from a learned potential's guess (PET-MAD or PET-OMat) where that lies near the starting structure, and from the starting structure too where the guess goes far. A few collinear magnetic orders are tried wherever a moment survives, and the relaxation keeps the starting symmetry unless such an order lowers it. All this is at 0 K, for perfectly ordered crystals, without zero-point energy, spin–orbit coupling, a Hubbard U or long-range dispersion forces. VASP gives the energies, forces and stresses, and our own optimiser moves the atoms and the cell, with the stress corrected for the finite cutoff."}, "values": {"volume_Å3_per_atom": 12.81, "density_g_per_cm3": 4.01, "band_gap_eV": 1.06, "least_direct_gap_eV": 1.07, "magnetic_order": "antiferromagnetic", "net_spin_moment_μB_per_formula_unit": 0.0, "largest_atomic_spin_moment_μB": 1.47}, "structure": {"cell": {"a": 4.001}, "sites": [["K", "1a", 0, 0, 0], ["Ni", "1b", 0.5, 0.5, 0.5], ["F", "3c", 0, 0.5, 0.5]], "relaxed_in": "AM05", "starting_structure": "a measured one from the Crystallography Open Database", "before_relaxation": {"space_group": "Pm-3m", "cell": {"a": 4}, "sites": [["K", "1a", 0, 0, 0], ["Ni", "1b", 0.5, 0.5, 0.5], ["F", "3c", 0, 0.5, 0.5]]}}, "measured": ["Measured at an unlisted temperature: a = 4.000 Å (Wyckoff, The Structure of Crystals, second edition, 1931; COD 5910032). Cells that old were often given in kX units, and so may be 0.2% too short. The relaxed volume is 0.1% larger."], "notes_on_the_results": {"notes": ["Relaxed KNiF₃: space group Pm-3m, 5 atoms in the primitive cell, 12.81 Å³ per atom, 4.01 g/cm³", "Neighbours: K has 12 F at 2.83 Å [KF₁₂ cuboctahedron]. Ni has 6 F at 2.00 Å [NiF₆ octahedron]. F has 2 Ni at 2.00 Å (180° apart) and 4 K at 2.83 Å. The shortest K–Ni distance is 3.47 Å.", "Elemental F couldn't be calculated in AM05, so there is no formation energy.", "Magnetism: antiferromagnetic, with no net moment. Spins are opposed in all of the Ni–Ni pairs at 4.00 Å and in none at 5.66 Å. The spins form alternating (111) layers, 2.3 Å apart. The pairs that F bridges at over 140° are Ni–F–Ni at 4.00 Å (180°), all opposed. The moments within atomic spheres, whose radii are about 0.4 of each atom's shortest bond and so grow with it, are Ni ±1.47 μB.", "This is the lowest state found from five collinear starts. On the structure relaxed from parallel spins, rougher runs with fewer k-points give the states these energies in meV per Ni, by the share of Ni–Ni pairs that are opposed: this order (all at 4.03 Å), −261; 2/3 at 4.03 Å, −183; 1/3 at 4.03 Å, −95; parallel, 0. With each relaxed and with the full k-points, this state lies 264 meV per Ni below parallel spins. The list leaves out the state without moments, which lies at +204.", "Band gap (AM05): 1.06 eV, indirect. The least direct gap is 1.07 eV. That is in the zone of the magnetic cell, which is twice as large as the crystal's primitive cell and folds its bands."]}, "run_times": {"this_calculation": ["VASP, AM05 single point, 9 runs: from 14 s (5 atoms, 5×5×5 k-mesh, spin-polarised, light settings) to 56 s (10 atoms, 6×6×6 k-mesh, spin-polarised) on 16 vCPUs, summing to 3.8 min.", "The learned potential PET-OMat, finite-difference Hessian to precondition DFT's relaxation, 2 runs: 11 s (5 atoms) and 11 s (10 atoms) on 4 vCPUs (AMD EPYC).", "VASP, AM05 relaxation, 2 runs (spin-polarised): 47 s (5 atoms, 128 k-points, 3 steps) and 48 s (10 atoms, 4×4×4 k-mesh, 2 steps) on 16 vCPUs (Intel Xeon).", "VASP, AM05 single point with band energies (10 atoms, 6×6×6 k-mesh, bands at 43 k-points, spin-polarised): 1.7 min on 16 vCPUs (AMD EPYC).", "Together these used 1.9 vCPU-hours."]}}